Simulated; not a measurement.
{"formula": "TiCoSb", "space_group": "F-43m", "property": "the elastic constants, and the bulk, shear and Young's moduli", "method": {"name": "small strains, starting from the crystal as relaxed in PBEsol", "program": "our DFT code", "run_in": "PBEsol", "as_run": ["Our DFT code strained the relaxed crystal, in PBEsol."], "in_general": "The cell is strained slightly along each independent direction, its atoms are relaxed, and the elastic constants are read from the stresses, in the ground state's own method and magnetic order. The moduli are Hill's means for a dense polycrystal at 0 K. They say how a perfect crystal gives at first, and nothing of when it yields or breaks. Our DFT code, VASP or ABINIT gives the forces and stresses, and our own scripts fit the constants to them. Outside our DFT code they also relax the atoms, and they correct VASP's stress for its cutoff."}, "notes": ["Our DFT code strained the relaxed crystal, in PBEsol."], "values": {"bulk_modulus_in_GPa": 157, "shear_modulus_in_GPa": 82, "Young's_modulus_in_GPa": 210}, "structure": {"cell": {"a": 5.818}, "sites": [["Ti", "4a", 0, 0, 0], ["Co", "4c", 0.25, 0.25, 0.25], ["Sb", "4b", 0.5, 0.5, 0.5]], "relaxed_in": "PBEsol", "starting_structure": "a calculated one from the Materials Project"}, "notes_on_the_results": {"notes": ["Elastic constants in GPa (atoms relaxed under strains of about 1%): C₁₁ = 287, C₁₂ = 92.4, C₄₄ = 73.7.", "A polycrystal, by Hill's mean: bulk modulus 157 GPa, shear modulus 82.4 GPa, Young's modulus 210 GPa, Poisson's ratio 0.28."]}, "run_times": {"this_calculation": ["Our DFT code, PBEsol relaxation in a fixed cell for the elastic constants, 2 runs (3 atoms, 7×7×7 k-mesh, 3 steps): 6 to 7 s each on 4 vCPUs (AMD EPYC)."]}}